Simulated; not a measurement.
{"formula": "Ba8BiSb3Br4", "space_group": "R-3m", "property": "relaxed structure and formation energy", "method": {"name": "r²SCAN+rVV10", "program": "dft"}, "notes": ["A learned potential took the relaxation's first steps, and DFT finished it. No distortion of lower symmetry was looked for, except any that an order of spins or orbitals brings, so the crystal may be unstable against one.", "The values with spin–orbit coupling rest on a further run, with no atom moved. All the others leave it out.", "The hull is built from a list of measured and predicted phases of these elements, in the same method. Most of those were relaxed by a learned potential and then loosely by DFT, which in a few left the potential's cell as it was.", "Without spin–orbit coupling, which lowers free atoms of Tl, Pb, Bi and Po, the cohesive energy is too high.", "A label such as Ba1 counts that element's sites, in the structure's order.", "Our list of phases has no other structure of this formula, so none was compared.", "Its two gaps alone don't show whether spin–orbit coupling has inverted the bands.", "Without spin–orbit coupling, the gap in r²SCAN+rVV10 of a compound of Pb, Bi or Po can be far wider than the real one, as it is in PbTe and Bi₂Te₃.", "With spin–orbit coupling a gap in r²SCAN+rVV10 is usually too narrow, unless the bands are inverted, so it needn't be nearer the real one than the gap without."], "caution": "Some of these results are doubtful; see the notes after them.", "structure": {"cell": {"a": 10.035, "c": 22.983}, "sites": [["Ba", "6c", 0, 0, 0.2546], ["Ba", "18h", 0.1656, 0.8344, 0.5876], ["Bi", "3a", 0, 0, 0], ["Sb", "9e", 0.5, 0, 0], ["Br", "3b", 0, 0, 0.5], ["Br", "9d", 0.5, 0, 0.5]], "relaxed_in": "r²SCAN+rVV10", "before_relaxation": {"source": "a calculated one from the Alexandria database", "space_group": "R-3m", "cell": {"a": 10.085, "c": 24.009}, "sites": [["Ba", "6c", 0, 0, 0.2568], ["Ba", "18h", 0.1651, 0.8349, 0.5895], ["Bi", "3a", 0, 0, 0], ["Sb", "9e", 0.5, 0, 0], ["Br", "3b", 0, 0, 0.5], ["Br", "9d", 0.5, 0, 0.5]]}}, "values": {"formation_energy_eV_per_atom": -1.771, "energy_above_hull_meV_per_atom": 34, "cohesive_energy_eV_per_atom": 3.94, "band_gap_eV": 1.05, "density_g_per_cm3": 4.95, "volume_Å3_per_atom": 41.75, "magnetic_order": "none", "formation_energy_with_spin_orbit_eV_per_atom": -1.768, "band_gap_with_spin_orbit_eV": 0.72, "dimensions_of_bonding": 3, "is_polar": false, "nearest_neighbours_Å": {"Ba–Sb": 3.41, "Ba–Bi": 3.44, "Ba–Br": 3.51}, "neighbours": {"Ba1": "3 Sb at 3.42 Å and 3 Br at 3.53 Å", "Ba2": "2 Sb at 3.41 Å, 1 Bi at 3.44 Å and 3 Br (1 at 3.51 and 2 at 3.53 Å)", "Bi": "6 Ba at 3.44 Å [octahedron, angles 85 to 95°]", "Sb": "6 Ba (4 at 3.41 and 2 at 3.42 Å) [octahedron, angles 85 to 95°]", "Br1": "6 Ba at 3.51 Å [BrBa₆ octahedron]", "Br2": "6 Ba at 3.53 Å [BrBa₆ octahedron]"}, "lowest_mixture_of_other_formulas": [{"formula": "Ba5Sb3Br", "space_group": "P6_3/mcm", "share_of_atoms": 0.562, "formation_energy_eV_per_atom": -1.577, "structure_is_by_analogy": true}, {"formula": "BaBr2", "space_group": "Pnma", "share_of_atoms": 0.25, "formation_energy_eV_per_atom": -2.556, "structure_is_from": "the Materials Project"}, {"formula": "Ba5Bi3Br", "space_group": "P6_3/mcm", "share_of_atoms": 0.188, "formation_energy_eV_per_atom": -1.485, "structure_is_from": "our own calculations"}], "energy_above_that_mixture_meV_per_atom": 34}, "notes_on_the_results": {"notes": ["Through its 3 Br, each Ba shares edges with 3 Ba, and corners with 9 Ba (Ba–Br–Ba 90 to 180°). That count leaves out Bi and Sb.", "The formation energy is relative to bcc Ba, rhombohedral Bi, rhombohedral Sb and solid Br₂.", "No moments survive from a start with parallel spins.", "Whether the band gap is direct is left open, since the calculated cell is nearly 4 copies of a smaller one, whose bands it folds together."], "on_the_method": {"known_error": "On compounds with a large volume per atom in our tests, it missed measured formation enthalpies by 0.06 eV per atom and volumes by 1.7% on average. Its competing phases and elements may have used any of our builds. Put on one zero, their energies agreed within 0.13 meV per atom in nine of ten, but about one magnetic run in fifty ended in another state."}}, "run_times": {"relaxation_and_ground_state": ["The learned potential PET-MAD, first guess at the structure, which DFT may not use (16 atoms): 17 s on 4 vCPUs (Intel Xeon).", "r²SCAN+rVV10 single point, 2 runs (16 atoms): 10 s (2×2×2 k-mesh) and 14 s (16 k-points, spin-polarised) on 4 vCPUs.", "r²SCAN+rVV10 relaxation, 2 runs (16 atoms): 6 s (4×4×4 k-mesh, 2 steps) and 11 s (16 k-points, 7 steps) on 16 vCPUs.", "r²SCAN+rVV10 single point with band energies (16 atoms, 16 k-points, bands at 24 k-points): 17 s on 16 vCPUs (Intel Xeon).", "r²SCAN+rVV10 single point with band energies (16 atoms, 16 k-points, bands at 3 k-points): 17 s on 4 vCPUs (Intel Xeon).", "r²SCAN+rVV10+SOC single point with band energies, 2 runs (16 atoms, 2×2×2 k-mesh): 16 s (with a search for the band edges over many further k-points) and 22 s (bands at 8 k-points) on 16 vCPUs (Intel Xeon).", "Together these used 23 vCPU-minutes."]}}